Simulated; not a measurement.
{"formula": "Zr3N4", "space_group": "I-43d", "property": "the gap in a hybrid whose exact exchange follows the crystal's screening at every distance", "method": {"name": "a range-separated dielectric-dependent hybrid, starting from the crystal as relaxed in r²SCAN", "program": "dft", "run_in": "DD-RSH-CAM with spin–orbit coupling", "in_general": "DD-RSH-CAM (Chen et al., 2018, Phys. Rev. Materials 2, 073803) has full exact exchange at short range, and at long range a share 1/ε∞, by r²SCAN. Elements beyond Ni bring spin–orbit coupling, except beside some lanthanides. Zero-point motion is omitted. On 37 semiconductors without O or Cu, at measured cells, its mean error was 0.16 eV, and plain HSE06's 0.22. Many oxides' gaps are 0.5 to 1 eV too wide. The DFT code gives the permittivity, the screening and the levels. Our own scripts fit the range, and find the band edges, taking levels between the k-mesh's points from a like hybrid of shorter range.", "caveats": ["Where a band edge is made of d levels whose shell isn't full, DD-RSH-CAM's gap can be far too wide: by 1 to 3 eV in the monoxides from MnO to NiO (Liu et al., 2020, J. Phys.: Condens. Matter 32, 015502). In our tests it is 0.7 eV too wide in TiO₂, whose shell is empty, and in LiCoO₂, whose cobalt has no moment, it is 6.5 eV where HSE06 gives 4.2."]}, "notes": ["The DFT code calculated the crystal as relaxed in r²SCAN, with no atom moved, and made its orbitals self-consistent in the dielectric-dependent hybrid DD-RSH-CAM. Here its share of exact exchange falls from 100% at short range to 8.9% at long range, and the rest is PBE's. The share is half way down when two electrons are 0.31 Å apart.", "The share at long range is the inverse of the electronic permittivity, which by perturbation theory in r²SCAN is 11.2.", "Where a band edge is made of d levels whose shell isn't full, DD-RSH-CAM's gap can be far too wide: by 1 to 3 eV in the monoxides from MnO to NiO (Liu et al., 2020, J. Phys.: Condens. Matter 32, 015502). In our tests it is 0.7 eV too wide in TiO₂, whose shell is empty, and in LiCoO₂, whose cobalt has no moment, it is 6.5 eV where HSE06 gives 4.2."], "values": {"band_gap_by_DD-RSH-CAM_in_eV": 1.41, "excess_of_the_least_direct_gap_over_the_band_gap_by_DD-RSH-CAM_in_eV": 0, "electronic_permittivity_by_r²SCAN": 11.24, "inverse_range_of_the_screening_in_Å⁻¹": 1.52}, "structure": {"cell": {"a": 6.776}, "sites": [["Zr", "12a", 0.375, 0, 0.25], ["N", "16c", 0.0647, 0.0647, 0.0647]], "relaxed_in": "r²SCAN", "starting_structure": "a measured one from the Crystallography Open Database"}, "notes_on_the_results": {"notes": ["The inverse range, μ = 1.52 Å⁻¹, is fitted to the screening, as calculated at 626 wavevectors in the random-phase approximation on r²SCAN's bands.", "Band gap in DD-RSH-CAM, with spin–orbit coupling: 1.41 eV, direct, at Γ. Without the coupling the band gap is 1.44 eV."]}, "run_times": {"this_calculation": ["r²SCAN DFPT permittivity and Born charges with their ground state (14 atoms, 6×6×6 k-mesh, further k-points of its own for the field's response): 17 s on 16 vCPUs (AMD EPYC).", "RPA@r²SCAN dielectric matrix at one q-point with its ground state (14 atoms, 2×2×2 k-mesh, 649 empty bands, 150 eV screening cutoff): 5 s on 16 vCPUs (AMD EPYC).", "DD-RSH-CAM single point (14 atoms, 5×5×5 k-mesh): 32 s on 16 vCPUs (Intel Xeon).", "DD-RSH-CAM's screened stand-in single point with band energies (14 atoms, 5×5×5 k-mesh, bands at 1 k-point): 37 s on 16 vCPUs (Intel Xeon).", "r²SCAN+SOC single point with band energies (14 atoms, 32 k-points, with a search for the band edges over many further k-points): 8 s on 16 vCPUs (AMD EPYC).", "DD-RSH-CAM+SOC single point (14 atoms, 5×5×5 k-mesh): 3.9 min on 16 vCPUs (Intel Xeon).", "Together these used 88 vCPU-minutes."]}}